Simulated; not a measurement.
{"pair": "Li–Te", "atomic_numbers": [3, 52], "series": ["Short-range repulsion between Li and another atom", "Short-range repulsion between Te and another atom"], "about": "The energy of two neutral atoms as they're pushed together, over that of the separate atoms in the same method. It sets how an ion scatters and slows in plasma etching, sputtering and implantation. Each value is that of the lowest electronic state found with the nuclei at rest. A real collision can be too fast to stay in that state, and can eject electrons, and in a solid the neighbours change the last few eV.", "method": "All-electron calculations in PySCF, spin-unrestricted, with scalar relativity (spin-free X2C), Gaussian nuclei, density fitting and no spin–orbit coupling. The basis is Dyall's uncontracted all-electron triple-zeta one, to which we added even-tempered diffuse functions, and d and f functions in its gaps. It has no counterpoise correction. Of the functionals, r²SCAN is the main one, and only ωB97M-V has a term for dispersion.", "search": "At each distance r²SCAN searched the spins and the numbers of filled σ, π, δ and φ orbitals, in the like double-zeta basis, with real orbitals and the symmetry C2v. It moved one electron at a time, tried the neighbouring distances' configurations and orbitals, and tried opposite spins on the two atoms. The other methods ranked up to twelve of its configurations within 2 eV of its lowest, in that basis. Its own lowest few and each of theirs were then run in the triple-zeta basis, where each method gives its lowest. They all start from r²SCAN's orbitals, so they can miss a state that it puts higher or lacks, as where Hartree–Fock would part the two spins further, or slide into another of the same symmetry. No solution's stability was tested, so one may be a saddle point, and too high. For each free atom, up to eight within 2 eV were run in every method. A d-block atom was also run from every high-spin filling of its s and d orbitals, and of their hybrids. Under about 100 eV, Hartree–Fock then made a like search of its own for the pair, and gives the lower of its two results. MP2 and CCSD(T) weren't run on that search's states.", "correlated_methods": "CCSD(T) is unrestricted MP2 in the triple-zeta basis, plus the difference between CCSD(T) and MP2 in the double-zeta one, without its highest empty orbitals. For the pair it's the lowest over the configurations that are lowest in r²SCAN, ωB97M-V or MP2. A run with an amplitude over 0.6 has broken down, and isn't counted, for the pair or for an atom. CCSD(T) also needs the same Hartree–Fock determinant in both bases. So under 100 eV it isn't given where a jump in the difference between their MP2 correlation energies suggests otherwise, as at about 0.2% of points. MP2 and CCSD(T) correlate the outer 27 of the 55 electrons, and are given only at distances where a gap still lies between those and the rest. In MP2 tests of four heavy pairs that freeze shallow shells, that raised the repulsion by up to 4% at 20 to 110 eV, and by up to 16% at a few eV.", "formulas": "ZBL, Kr–C and Molière aren't calculations of this pair. They're the general screened Coulomb formulas that simulators of sputtering and implantation use, with the last two on Firsov's screening length, as in SDTrimSP's manual (Mutzke et al., report IPP 2019-02).", "numerical_checks": "A sample of 89 pairs was searched again, about twice as widely. Atoms with open d shells are the hardest to search, and there is one such atom in 39 of those pairs, and two in 14. Of the sample's 1845 distances, the second search was over 0.05 eV lower at 5 (at worst by 0.08 eV, for Mg–La at 2.2 Å, or 4% of its energy of 2.11 eV), and the first at 4 (at worst by 0.12 eV, for Br–Zr at 2 Å, or 7.1% of its energy of -1.67 eV). At 24 test geometries of 12 pairs, a much finer grid, exact integrals on the same density, and dropping fewer nearly dependent functions each moved r²SCAN's repulsion by at most 0.004 eV, and at most 0.7%.", "lab_check": "This sort of pair hasn't been checked against measurements, which we have only for pairs of noble gases. Pairs of noble gases missed our check against 26 curves of 14 pairs, which were fitted to the scattering of fast beams between 1954 and 1974, and mostly come from one review (Leonas, Sov. Phys. Usp. 15, 266 (1973)). At the middles of those curves, from 0.4 to 78 eV, r²SCAN's closest approach is off by a mean 5.4% (the mark was 5%, the signed mean is +3.7% and the worst 13%), CCSD(T)'s by 5.4% and the ZBL formula's by 9.7%. In its changes between pairs, of a mean 0.61 Å, r²SCAN is off by 21% (the mark was a third), with the right sign in 219 of the 222 over 0.1 Å.", "free_atoms_in_r²SCAN": {"Li": {"spin": 1, "highest_filled_level_eV": -3.26}, "Te": {"spin": 2, "highest_filled_level_eV": -5.5}}, "energies_eV": [{"distance_Å": 0.1, "r²SCAN": 10379.8, "LDA": 10375.4, "PBE0": 10378.1, "ωB97M-V": 10379.4, "Hartree–Fock": 10381.5, "MP2": 10378.1, "CCSD(T)": 10378.5, "ZBL": 10768.4, "Kr–C": 10538.2, "Molière": 10073.6}, {"distance_Å": 0.125, "r²SCAN": 7171.3, "LDA": 7167.2, "PBE0": 7169.8, "ωB97M-V": 7170.9, "Hartree–Fock": 7173.2, "MP2": 7169.5, "CCSD(T)": 7169.9, "ZBL": 7454.8, "Kr–C": 7252.3, "Molière": 6944.9}, {"distance_Å": 0.15, "r²SCAN": 5241.1, "LDA": 5236.7, "PBE0": 5239.8, "ωB97M-V": 5240.9, "Hartree–Fock": 5243.5, "MP2": 5239.6, "CCSD(T)": 5240.0, "ZBL": 5418.1, "Kr–C": 5252.8, "Molière": 5039.0}, {"distance_Å": 0.2, "r²SCAN": 3120.8, "LDA": 3115.7, "PBE0": 3120.0, "ωB97M-V": 3121.0, "Hartree–Fock": 3126.6, "MP2": 3121.7, "CCSD(T)": 3122.0, "ZBL": 3144.1, "Kr–C": 3046.5, "Molière": 2943.7}, {"distance_Å": 0.25, "r²SCAN": 1991.5, "LDA": 1987.0, "PBE0": 1991.0, "ωB97M-V": 1991.6, "Hartree–Fock": 1996.9, "MP2": 1992.3, "CCSD(T)": 1992.6, "ZBL": 1979.8, "Kr–C": 1926.9, "Molière": 1891.0}, {"distance_Å": 0.3, "r²SCAN": 1321.2, "LDA": 1317.5, "PBE0": 1320.8, "ωB97M-V": 1321.2, "Hartree–Fock": 1325.5, "MP2": 1321.4, "CCSD(T)": 1321.6, "ZBL": 1316.7, "Kr–C": 1289.0, "Molière": 1295.7}, {"distance_Å": 0.35, "r²SCAN": 911.7, "LDA": 908.3, "PBE0": 911.3, "ωB97M-V": 911.6, "Hartree–Fock": 915.4, "MP2": 911.5, "CCSD(T)": 911.7, "ZBL": 911.6, "Kr–C": 897.0, "Molière": 929.5}, {"distance_Å": 0.4, "r²SCAN": 654.6, "LDA": 651.3, "PBE0": 654.3, "ωB97M-V": 654.6, "Hartree–Fock": 658.2, "MP2": 654.4, "CCSD(T)": 654.5, "ZBL": 651.2, "Kr–C": 643.0, "Molière": 689.3}, {"distance_Å": 0.45, "r²SCAN": 487.1, "LDA": 483.8, "PBE0": 486.8, "ωB97M-V": 487.2, "Hartree–Fock": 490.8, "MP2": 487.0, "CCSD(T)": 487.2, "ZBL": 477.1, "Kr–C": 471.9, "Molière": 524.0}, {"distance_Å": 0.5, "r²SCAN": 372.0, "LDA": 368.6, "PBE0": 371.7, "ωB97M-V": 372.2, "Hartree–Fock": 376.1, "MP2": 372.1, "CCSD(T)": 372.3, "ZBL": 357.0, "Kr–C": 353.0, "Molière": 405.7}, {"distance_Å": 0.6, "r²SCAN": 224.3, "LDA": 221.2, "PBE0": 224.2, "ωB97M-V": 224.5, "Hartree–Fock": 228.5, "MP2": 224.4, "CCSD(T)": 224.7, "ZBL": 210.1, "Kr–C": 207.1, "Molière": 253.1}, {"distance_Å": 0.7, "r²SCAN": 137.0, "LDA": 134.5, "PBE0": 136.9, "ωB97M-V": 137.1, "Hartree–Fock": 140.1, "MP2": 136.9, "CCSD(T)": 137.1, "ZBL": 130.2, "Kr–C": 127.6, "Molière": 163.6}, {"distance_Å": 0.8, "r²SCAN": 85.18, "LDA": 83.16, "PBE0": 85.07, "ωB97M-V": 85.17, "Hartree–Fock": 87.55, "MP2": 84.97, "CCSD(T)": 85.11, "ZBL": 83.8, "Kr–C": 81.64, "Molière": 108.3}, {"distance_Å": 0.9, "r²SCAN": 54.43, "LDA": 52.73, "PBE0": 54.37, "ωB97M-V": 54.4, "Hartree–Fock": 56.43, "MP2": 54.24, "CCSD(T)": 54.33, "ZBL": 55.56, "Kr–C": 53.82, "Molière": 73.0}, {"distance_Å": 1.0, "r²SCAN": 35.88, "LDA": 34.4, "PBE0": 35.85, "ωB97M-V": 35.85, "Hartree–Fock": 37.68, "MP2": 35.76, "CCSD(T)": 35.8, "ZBL": 37.71, "Kr–C": 36.32, "Molière": 49.84}, {"distance_Å": 1.1, "r²SCAN": 24.3, "LDA": 22.98, "PBE0": 24.27, "ωB97M-V": 24.25, "Hartree–Fock": 25.98, "MP2": 24.25, "CCSD(T)": 24.26, "ZBL": 26.1, "Kr–C": 24.97, "Molière": 34.37}, {"distance_Å": 1.2, "r²SCAN": 16.66, "LDA": 15.48, "PBE0": 16.64, "ωB97M-V": 16.59, "Hartree–Fock": 18.25, "MP2": 16.67, "CCSD(T)": 16.67, "ZBL": 18.37, "Kr–C": 17.42, "Molière": 23.91}, {"distance_Å": 1.3, "r²SCAN": 11.34, "LDA": 10.27, "PBE0": 11.31, "ωB97M-V": 11.25, "Hartree–Fock": 12.85, "MP2": 11.37, "CCSD(T)": 11.37, "ZBL": 13.12, "Kr–C": 12.29, "Molière": 16.75}, {"distance_Å": 1.4, "r²SCAN": 7.501, "LDA": 6.516, "PBE0": 7.466, "ωB97M-V": 7.389, "Hartree–Fock": 8.937, "MP2": 7.52, "CCSD(T)": 7.531, "ZBL": 9.498, "Kr–C": 8.758, "Molière": 11.8}, {"distance_Å": 1.5, "r²SCAN": 4.682, "LDA": 3.783, "PBE0": 4.65, "ωB97M-V": 4.563, "Hartree–Fock": 6.049, "MP2": 4.697, "CCSD(T)": 4.711, "ZBL": 6.96, "Kr–C": 6.288, "Molière": 8.36}, {"distance_Å": 1.6, "r²SCAN": 2.616, "LDA": 1.801, "PBE0": 2.594, "ωB97M-V": 2.499, "Hartree–Fock": 3.92, "MP2": 2.635, "CCSD(T)": 2.648, "ZBL": 5.158, "Kr–C": 4.543, "Molière": 5.948}, {"distance_Å": 1.8, "r²SCAN": 0.038, "LDA": -0.625, "PBE0": 0.045, "ωB97M-V": -0.054, "Hartree–Fock": 1.242, "MP2": 0.085, "CCSD(T)": 0.09, "ZBL": 2.921, "Kr–C": 2.407, "Molière": 3.045}, {"distance_Å": 2.0, "r²SCAN": -1.546, "LDA": -2.088, "PBE0": -1.537, "ωB97M-V": -1.635, "Hartree–Fock": -0.448, "MP2": -1.491, "CCSD(T)": -1.492, "ZBL": 1.716, "Kr–C": 1.295, "Molière": 1.578}], "closest_approach": {"about": "The turning point of a head-on collision with that energy in the centre-of-mass frame, by interpolating each method's energies.", "values": [{"energy_eV": 1, "distance_Å": {"r²SCAN": 1.712, "LDA": 1.654, "PBE0": 1.712, "ωB97M-V": 1.704, "Hartree–Fock": 1.821, "MP2": 1.716, "CCSD(T)": 1.716, "ZBL": 2.216, "Kr–C": 2.085, "Molière": 2.141}, "formulas'_errors_in_%_of_r²SCAN's_distance": {"ZBL": 29.4, "Kr–C": 21.7, "Molière": 25.0}, "of_the_methods_but_Hartree–Fock": {"spread_in_%_of_r²SCAN's_distance": 3.7, "against_ZBL": "all stop the atoms closer together"}}, {"energy_eV": 3, "distance_Å": {"r²SCAN": 1.579, "LDA": 1.536, "PBE0": 1.578, "ωB97M-V": 1.573, "Hartree–Fock": 1.657, "MP2": 1.58, "CCSD(T)": 1.581, "ZBL": 1.79, "Kr–C": 1.73, "Molière": 1.804}, "formulas'_errors_in_%_of_r²SCAN's_distance": {"ZBL": 13.4, "Kr–C": 9.6, "Molière": 14.3}, "of_the_methods_but_Hartree–Fock": {"spread_in_%_of_r²SCAN's_distance": 2.8, "against_ZBL": "all stop the atoms closer together"}}, {"energy_eV": 10, "distance_Å": {"r²SCAN": 1.331, "LDA": 1.306, "PBE0": 1.331, "ωB97M-V": 1.329, "Hartree–Fock": 1.37, "MP2": 1.332, "CCSD(T)": 1.332, "ZBL": 1.384, "Kr–C": 1.361, "Molière": 1.448}, "formulas'_errors_in_%_of_r²SCAN's_distance": {"ZBL": 3.9, "Kr–C": 2.2, "Molière": 8.7}, "of_the_methods_but_Hartree–Fock": {"spread_in_%_of_r²SCAN's_distance": 2.0, "against_ZBL": "all stop the atoms closer together"}}, {"energy_eV": 30, "distance_Å": {"r²SCAN": 1.045, "LDA": 1.033, "PBE0": 1.045, "ωB97M-V": 1.045, "Hartree–Fock": 1.061, "MP2": 1.045, "CCSD(T)": 1.045, "ZBL": 1.062, "Kr–C": 1.05, "Molière": 1.137}, "formulas'_errors_in_%_of_r²SCAN's_distance": {"ZBL": 1.6, "Kr–C": 0.5, "Molière": 8.8}, "of_the_methods_but_Hartree–Fock": {"spread_in_%_of_r²SCAN's_distance": 1.1, "against_ZBL": "all stop the atoms closer together"}}, {"energy_eV": 100, "distance_Å": {"r²SCAN": 0.766, "LDA": 0.761, "PBE0": 0.765, "ωB97M-V": 0.766, "Hartree–Fock": 0.771, "MP2": 0.765, "CCSD(T)": 0.766, "ZBL": 0.759, "Kr–C": 0.754, "Molière": 0.82}, "formulas'_errors_in_%_of_r²SCAN's_distance": {"ZBL": -0.9, "Kr–C": -1.6, "Molière": 7.1}, "of_the_methods_but_Hartree–Fock": {"spread_in_%_of_r²SCAN's_distance": 0.6, "against_ZBL": "all stop the atoms farther apart"}}, {"energy_eV": 300, "distance_Å": {"r²SCAN": 0.542, "LDA": 0.539, "PBE0": 0.542, "ωB97M-V": 0.542, "Hartree–Fock": 0.545, "MP2": 0.542, "CCSD(T)": 0.542, "ZBL": 0.532, "Kr–C": 0.529, "Molière": 0.563}, "formulas'_errors_in_%_of_r²SCAN's_distance": {"ZBL": -1.9, "Kr–C": -2.3, "Molière": 3.9}, "of_the_methods_but_Hartree–Fock": {"spread_in_%_of_r²SCAN's_distance": 0.5, "against_ZBL": "all stop the atoms farther apart"}}, {"energy_eV": 1000, "distance_Å": {"r²SCAN": 0.337, "LDA": 0.3365, "PBE0": 0.3369, "ωB97M-V": 0.337, "Hartree–Fock": 0.3375, "MP2": 0.337, "CCSD(T)": 0.337, "ZBL": 0.337, "Kr–C": 0.3345, "Molière": 0.3385}, "formulas'_errors_in_%_of_r²SCAN's_distance": {"ZBL": 0.0, "Kr–C": -0.7, "Molière": 0.4}, "of_the_methods_but_Hartree–Fock": {"spread_in_%_of_r²SCAN's_distance": 0.1, "against_ZBL": "they disagree on the sign"}}, {"energy_eV": 3000, "distance_Å": {"r²SCAN": 0.2042, "LDA": 0.204, "PBE0": 0.2041, "ωB97M-V": 0.2042, "Hartree–Fock": 0.2044, "MP2": 0.2042, "CCSD(T)": 0.2042, "ZBL": 0.2048, "Kr–C": 0.2016, "Molière": 0.198}, "formulas'_errors_in_%_of_r²SCAN's_distance": {"ZBL": 0.3, "Kr–C": -1.3, "Molière": -3.0}, "of_the_methods_but_Hartree–Fock": {"spread_in_%_of_r²SCAN's_distance": 0.1, "against_ZBL": "all stop the atoms closer together"}}]}, "momentum_transfer_cross_section": {"about": "The classical scattering integral of 1 − cos θ over the impact area, at that energy in the centre-of-mass frame, by our own quadrature. A calculated curve counts only where it's positive, so the pair's attraction is left out. The nuclear stopping is the energy that the moving atom loses to one at rest, integrated over the impact area, and so is that area times half its loss in a head-on collision. It's for the elements' mean masses, and leaves out electronic stopping.", "values": [{"energy_eV": 100, "area_Å²": {"r²SCAN": 2.27, "LDA": 2.24, "PBE0": 2.27, "ωB97M-V": 2.27, "Hartree–Fock": 2.31, "MP2": 2.26, "CCSD(T)": 2.27, "ZBL": 2.25, "Kr–C": 2.22, "Molière": 2.63}, "formulas'_errors_in_%_of_r²SCAN's_area": {"ZBL": -0.6, "Kr–C": -2.1, "Molière": 16.1}, "nuclear_stopping": {"Li on Te": {"energy_in_the_laboratory_eV": 105, "eV_Å²": {"r²SCAN": 23.4, "ZBL": 23.3}}, "Te on Li": {"energy_in_the_laboratory_eV": 1939, "eV_Å²": {"r²SCAN": 430.0, "ZBL": 428.0}}}}, {"energy_eV": 300, "area_Å²": {"r²SCAN": 1.2, "LDA": 1.19, "PBE0": 1.2, "ωB97M-V": 1.2, "Hartree–Fock": 1.22, "MP2": 1.2, "CCSD(T)": 1.2, "ZBL": 1.16, "Kr–C": 1.14, "Molière": 1.33}, "formulas'_errors_in_%_of_r²SCAN's_area": {"ZBL": -4.0, "Kr–C": -4.9, "Molière": 10.7}, "nuclear_stopping": {"Li on Te": {"energy_in_the_laboratory_eV": 316, "eV_Å²": {"r²SCAN": 37.2, "ZBL": 35.8}}, "Te on Li": {"energy_in_the_laboratory_eV": 5816, "eV_Å²": {"r²SCAN": 685.0, "ZBL": 658.0}}}}, {"energy_eV": 1000, "area_Å²": {"r²SCAN": 0.502, "LDA": 0.499, "PBE0": 0.501, "ωB97M-V": 0.502, "Hartree–Fock": 0.504, "MP2": 0.501, "CCSD(T)": 0.502, "ZBL": 0.494, "Kr–C": 0.489, "Molière": 0.526}, "formulas'_errors_in_%_of_r²SCAN's_area": {"ZBL": -1.5, "Kr–C": -2.5, "Molière": 4.9}, "nuclear_stopping": {"Li on Te": {"energy_in_the_laboratory_eV": 1054, "eV_Å²": {"r²SCAN": 51.7, "ZBL": 51.0}}, "Te on Li": {"energy_in_the_laboratory_eV": 19386, "eV_Å²": {"r²SCAN": 951.0, "ZBL": 937.0}}}}, {"energy_eV": 3000, "area_Å²": {"r²SCAN": 0.2, "LDA": 0.199, "PBE0": 0.199, "ωB97M-V": 0.2, "Hartree–Fock": 0.2, "MP2": 0.2, "CCSD(T)": 0.2, "ZBL": 0.199, "Kr–C": 0.194, "Molière": 0.194}, "formulas'_errors_in_%_of_r²SCAN's_area": {"ZBL": -0.4, "Kr–C": -2.6, "Molière": -3.0}, "nuclear_stopping": {"Li on Te": {"energy_in_the_laboratory_eV": 3163, "eV_Å²": {"r²SCAN": 61.7, "ZBL": 61.5}}, "Te on Li": {"energy_in_the_laboratory_eV": 58159, "eV_Å²": {"r²SCAN": 1140.0, "ZBL": 1130.0}}}}]}, "electronic_states": {"about": "In r²SCAN. The screening is the energy as a share of the bare nuclei's repulsion. The spin is the excess of electrons with one spin over those with the other, or 2S. Where S² is well over S(S + 1), the determinant mixes several spin states, and its spin needn't be the true ground state's. Other methods' spins are given where their lowest configuration's differs. A dipole is positive if the second atom's end is. The next configuration's energy is over the lowest's, and is given only where one that was run lies within 1 eV. It has to differ in its numbers of σ, π, δ or φ electrons, or of doubly filled orbitals.", "values": [{"distance_Å": 0.1, "screening": 0.462, "electrons": "23 σ, 24 π, 8 δ", "spin": 1, "S²": 0.75, "highest_filled_level_eV": -2.22, "dipole_D": 2.26, "starts_tried": 7}, {"distance_Å": 0.125, "screening": 0.399, "electrons": "23 σ, 24 π, 8 δ", "spin": 1, "S²": 0.75, "highest_filled_level_eV": -2.23, "dipole_D": 2.36, "starts_tried": 8}, {"distance_Å": 0.15, "screening": 0.35, "electrons": "23 σ, 24 π, 8 δ", "spin": 1, "S²": 0.75, "highest_filled_level_eV": -2.01, "dipole_D": 1.93, "starts_tried": 8}, {"distance_Å": 0.2, "screening": 0.278, "electrons": "23 σ, 24 π, 8 δ", "spin": 1, "S²": 0.75, "highest_filled_level_eV": -4.03, "dipole_D": -0.4, "starts_tried": 5}, {"distance_Å": 0.25, "screening": 0.222, "electrons": "23 σ, 24 π, 8 δ", "spin": 1, "S²": 0.75, "highest_filled_level_eV": -5.21, "dipole_D": -0.29, "starts_tried": 5}, {"distance_Å": 0.3, "screening": 0.176, "electrons": "23 σ, 24 π, 8 δ", "spin": 1, "S²": 0.75, "highest_filled_level_eV": -4.74, "dipole_D": -0.39, "starts_tried": 5}, {"distance_Å": 0.35, "screening": 0.142, "electrons": "23 σ, 24 π, 8 δ", "spin": 1, "S²": 0.75, "highest_filled_level_eV": -4.05, "dipole_D": -0.67, "starts_tried": 5}, {"distance_Å": 0.4, "screening": 0.117, "electrons": "23 σ, 24 π, 8 δ", "spin": 1, "S²": 0.75, "highest_filled_level_eV": -3.35, "dipole_D": -1.1, "starts_tried": 5}, {"distance_Å": 0.45, "screening": 0.0976, "electrons": "23 σ, 24 π, 8 δ", "spin": 1, "S²": 0.75, "highest_filled_level_eV": -2.8, "dipole_D": -1.34, "starts_tried": 6}, {"distance_Å": 0.5, "screening": 0.0828, "electrons": "23 σ, 24 π, 8 δ", "spin": 1, "S²": 0.75, "highest_filled_level_eV": -3.22, "dipole_D": -0.61, "starts_tried": 6}, {"distance_Å": 0.6, "screening": 0.0599, "electrons": "23 σ, 24 π, 8 δ", "spin": 1, "S²": 0.76, "highest_filled_level_eV": -4.96, "dipole_D": 0.35, "starts_tried": 5}, {"distance_Å": 0.7, "screening": 0.0427, "electrons": "23 σ, 24 π, 8 δ", "spin": 1, "S²": 0.76, "highest_filled_level_eV": -5.26, "dipole_D": 0.69, "starts_tried": 5}, {"distance_Å": 0.8, "screening": 0.0303, "electrons": "23 σ, 24 π, 8 δ", "spin": 1, "S²": 0.76, "highest_filled_level_eV": -5.13, "dipole_D": 0.77, "starts_tried": 5}, {"distance_Å": 0.9, "screening": 0.0218, "electrons": "23 σ, 24 π, 8 δ", "spin": 1, "S²": 0.76, "highest_filled_level_eV": -4.94, "dipole_D": 0.61, "starts_tried": 5}, {"distance_Å": 1.0, "screening": 0.016, "electrons": "23 σ, 24 π, 8 δ", "spin": 1, "S²": 0.76, "highest_filled_level_eV": -4.8, "dipole_D": 0.14, "starts_tried": 5}, {"distance_Å": 1.1, "screening": 0.0119, "electrons": "23 σ, 24 π, 8 δ", "spin": 1, "S²": 0.76, "highest_filled_level_eV": -4.75, "dipole_D": -0.71, "starts_tried": 6}, {"distance_Å": 1.2, "screening": 0.0089, "electrons": "23 σ, 24 π, 8 δ", "spin": 1, "S²": 0.76, "highest_filled_level_eV": -4.82, "dipole_D": -1.71, "starts_tried": 6}, {"distance_Å": 1.3, "screening": 0.00657, "electrons": "23 σ, 24 π, 8 δ", "spin": 1, "S²": 0.76, "highest_filled_level_eV": -5.07, "dipole_D": -2.44, "starts_tried": 6}, {"distance_Å": 1.4, "screening": 0.00467, "electrons": "23 σ, 24 π, 8 δ", "spin": 1, "S²": 0.76, "highest_filled_level_eV": -5.44, "dipole_D": -2.89, "starts_tried": 6}, {"distance_Å": 1.5, "screening": 0.00313, "electrons": "23 σ, 24 π, 8 δ", "spin": 1, "S²": 0.76, "highest_filled_level_eV": -5.79, "dipole_D": -3.22, "starts_tried": 6}, {"distance_Å": 1.6, "screening": 0.00186, "electrons": "23 σ, 24 π, 8 δ", "spin": 1, "S²": 0.76, "highest_filled_level_eV": -5.59, "dipole_D": -3.52, "next_configuration_eV": 0.82, "starts_tried": 6}, {"distance_Å": 1.8, "screening": 3.03e-05, "electrons": "23 σ, 24 π, 8 δ", "spin": 1, "S²": 0.76, "highest_filled_level_eV": -5.26, "dipole_D": -4.19, "next_configuration_eV": 0.12, "starts_tried": 6}, {"distance_Å": 2.0, "screening": -0.00138, "electrons": "24 σ, 23 π, 8 δ", "spin": 1, "S²": 0.76, "highest_filled_level_eV": -4.88, "dipole_D": -5.63, "next_configuration_eV": 0.31, "starts_tried": 8}]}, "convergence_with_the_basis": [{"distance_Å": 0.2, "r²SCAN_eV": {"double_zeta": 3126.5, "triple_zeta": 3120.8, "quadruple_zeta": 3119.1}, "triple_over_quadruple_in_%": 0.1}, {"distance_Å": 0.5, "r²SCAN_eV": {"double_zeta": 373.9, "triple_zeta": 372.0, "quadruple_zeta": 371.6}, "triple_over_quadruple_in_%": 0.1}, {"distance_Å": 1.0, "r²SCAN_eV": {"double_zeta": 36.18, "triple_zeta": 35.88, "quadruple_zeta": 35.84}, "triple_over_quadruple_in_%": 0.1}, {"distance_Å": 1.6, "r²SCAN_eV": {"double_zeta": 2.678, "triple_zeta": 2.616, "quadruple_zeta": 2.603}, "triple_over_quadruple_in_%": 0.5}], "against_VASP": {"about": "How close VASP's PAW files can come. These are other runs than those above: r²SCAN without spin and with Fermi smearing of 0.3 eV, for the pair and its atoms, so that both codes treat spin and occupations alike. The values are free energies. VASP had its PBE-made files, a cubic box of 11 Å and the stated cutoff. Its error is against PySCF with all electrons, and includes those of its frozen cores, its overlapping spheres, its cutoff and its box, and that of PySCF's basis. The box's reached 3.5% in tests with Cs, at 3 eV. VASP's error is given as a percentage only where the all-electron repulsion is over 3 eV. A null is a run that didn't converge or finish, as VASP's may not where its spheres overlap far.", "values": [{"distance_Å": 0.6, "all_electrons_eV": 224.3, "VASP_eV": {"Li and Te at 400 eV": 64.41, "Li_sv and Te at 500 eV": 36.33, "Li_AE_GW and Te_sv_GW at 900 eV": 252.7}, "error_in_%": {"Li and Te at 400 eV": -71.3, "Li_sv and Te at 500 eV": -83.8, "Li_AE_GW and Te_sv_GW at 900 eV": 12.7}}, {"distance_Å": 0.7, "all_electrons_eV": 137.1, "VASP_eV": {"Li and Te at 400 eV": 49.21, "Li_sv and Te at 500 eV": -20.24, "Li_AE_GW and Te_sv_GW at 900 eV": 144.8}, "error_in_%": {"Li and Te at 400 eV": -64.1, "Li_sv and Te at 500 eV": -114.8, "Li_AE_GW and Te_sv_GW at 900 eV": 5.6}}, {"distance_Å": 0.8, "all_electrons_eV": 85.2, "VASP_eV": {"Li and Te at 400 eV": 38.66, "Li_sv and Te at 500 eV": -49.37, "Li_AE_GW and Te_sv_GW at 900 eV": 87.32}, "error_in_%": {"Li and Te at 400 eV": -54.6, "Li_sv and Te at 500 eV": -157.9, "Li_AE_GW and Te_sv_GW at 900 eV": 2.5}}, {"distance_Å": 0.9, "all_electrons_eV": 54.43, "VASP_eV": {"Li and Te at 400 eV": 30.87, "Li_sv and Te at 500 eV": -51.42, "Li_AE_GW and Te_sv_GW at 900 eV": 55.56}, "error_in_%": {"Li and Te at 400 eV": -43.3, "Li_sv and Te at 500 eV": -194.5, "Li_AE_GW and Te_sv_GW at 900 eV": 2.1}}, {"distance_Å": 1.0, "all_electrons_eV": 35.86, "VASP_eV": {"Li and Te at 400 eV": 24.69, "Li_sv and Te at 500 eV": -35.4, "Li_AE_GW and Te_sv_GW at 900 eV": 36.71}, "error_in_%": {"Li and Te at 400 eV": -31.2, "Li_sv and Te at 500 eV": -198.7, "Li_AE_GW and Te_sv_GW at 900 eV": 2.4}}, {"distance_Å": 1.1, "all_electrons_eV": 24.27, "VASP_eV": {"Li and Te at 400 eV": 19.43, "Li_sv and Te at 500 eV": -14.94, "Li_AE_GW and Te_sv_GW at 900 eV": 24.79}, "error_in_%": {"Li and Te at 400 eV": -20.0, "Li_sv and Te at 500 eV": -161.6, "Li_AE_GW and Te_sv_GW at 900 eV": 2.2}}, {"distance_Å": 1.2, "all_electrons_eV": 16.65, "VASP_eV": {"Li and Te at 400 eV": 14.73, "Li_sv and Te at 500 eV": -0.689, "Li_AE_GW and Te_sv_GW at 900 eV": 16.91}, "error_in_%": {"Li and Te at 400 eV": -11.5, "Li_sv and Te at 500 eV": -104.1, "Li_AE_GW and Te_sv_GW at 900 eV": 1.5}}, {"distance_Å": 1.3, "all_electrons_eV": 11.37, "VASP_eV": {"Li and Te at 400 eV": 10.63, "Li_sv and Te at 500 eV": 5.43, "Li_AE_GW and Te_sv_GW at 900 eV": 11.48}, "error_in_%": {"Li and Te at 400 eV": -6.4, "Li_sv and Te at 500 eV": -52.2, "Li_AE_GW and Te_sv_GW at 900 eV": 1.0}}, {"distance_Å": 1.4, "all_electrons_eV": 7.549, "VASP_eV": {"Li and Te at 400 eV": 7.272, "Li_sv and Te at 500 eV": 6.041, "Li_AE_GW and Te_sv_GW at 900 eV": 7.598}, "error_in_%": {"Li and Te at 400 eV": -3.7, "Li_sv and Te at 500 eV": -20.0, "Li_AE_GW and Te_sv_GW at 900 eV": 0.6}}, {"distance_Å": 1.5, "all_electrons_eV": 4.726, "VASP_eV": {"Li and Te at 400 eV": 4.632, "Li_sv and Te at 500 eV": 4.346, "Li_AE_GW and Te_sv_GW at 900 eV": 4.754}, "error_in_%": {"Li and Te at 400 eV": -2.0, "Li_sv and Te at 500 eV": -8.0, "Li_AE_GW and Te_sv_GW at 900 eV": 0.6}}, {"distance_Å": 1.6, "all_electrons_eV": 2.588, "VASP_eV": {"Li and Te at 400 eV": 2.572, "Li_sv and Te at 500 eV": 2.542, "Li_AE_GW and Te_sv_GW at 900 eV": 2.604}}, {"distance_Å": 1.8, "all_electrons_eV": -0.291, "VASP_eV": {"Li and Te at 400 eV": -0.261, "Li_sv and Te at 500 eV": -0.236, "Li_AE_GW and Te_sv_GW at 900 eV": -0.279}}]}, "run_times": ["a free atom's levels in PySCF, in r²SCAN and then Hartree–Fock, to choose its frozen core, 2 runs (1 atoms): 3 to 5 s each on 16 vCPUs (AMD EPYC).", "all-electron runs of a free atom in PySCF: a search of its configurations in r²SCAN, and then LDA, PBE0, ωB97M-V, Hartree–Fock, MP2 and CCSD(T), 2 runs (1 atoms): 7 to 182 s each on 16 vCPUs (AMD EPYC).", "all-electron runs of the pair at each distance in PySCF: a search of its configurations in r²SCAN, and then LDA, PBE0, ωB97M-V, Hartree–Fock, MP2 and CCSD(T) (2 atoms): 943 s on 32 vCPUs (AMD EPYC).", "a search of the pair's configurations, in all-electron Hartree–Fock in PySCF (2 atoms): 105 s on 16 vCPUs (AMD EPYC).", "all-electron r²SCAN single points without spin in PySCF, of the pair and its atoms (2 atoms): 45 s on 16 vCPUs (Intel Xeon)."]}